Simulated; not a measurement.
{"series": "A free film of a compound in the phase monoclinic (P2₁/c) with (111) faces, 6 layers of cations thick, at its crystal's own lattice, bare, doped with 1 × (1 Al for the host's cation and 1 interstitial H) in the cell", "what_changes": "the compound", "about": "These values are gathered from the members' own records, and the series may have further members that aren't given here. A pair of members is compared in the methods that have both. The methods disagree on it if two put it in opposite orders, each by more than any stated margin, and it's otherwise too close to tell if one is within that margin. Signs are counted likewise. A percentage is null where the mean size is within the margin. Agreement between methods doesn't show that they're right.", "quantities": [{"quantity": "the segregation energy from the middle to the top layer, in eV for each atom of the first-named dopant", "methods_and_checks": ["Single points, in VASP unless another code is named, on r²SCAN+rVV10 structures that the learned potential PET-MAD searched, at 0 K with static nuclei. One-shot HSE06 is HSE06's energy and levels on r²SCAN+rVV10's orbitals, without self-consistency. Each member is in the lowest form that was found to keep its phase and its dopants' depth, and their sites in those needn't be alike. r²SCAN+rVV10's segregation energies, against 4 estimated from annealed surfaces (Y in ZrO2 and Al2O3, Ca in MgO and Mg in Al2O3): 143% off on average (our mark is 50%), and 3 are too large in size; 4 of 4 have the right sign. This missed our marks. Their trends across dopants, and the solution energies, are unchecked. A search with twice the effort, from another seed, found a lower form, by over 0.05 eV a cell, in 3 of 35 of the dopants' depths that keep their phase. The largest gain was 1.05 eV a cell, or 70% of their mean solution energy."], "members": [{"member": "HfO2", "r²SCAN+rVV10": -1.118, "r²SCAN": -1.09, "PBEsol": -0.996, "LDA": -1.005, "one-shot HSE06": -1.127}, {"member": "ZrO2", "note": "Its record lists doubts.", "r²SCAN+rVV10": -0.956, "r²SCAN": -0.932, "PBEsol": -0.9, "LDA": -1.038, "one-shot HSE06": -1.104}], "agreement": {"margin": 0.03, "all methods": {"on_each_member's_sign": {"agree": 2, "disagree": 0}, "on_each_pair's_order": {"agree": 0, "disagree": 1}}, "r²SCAN against r²SCAN+rVV10": {"on_each_member's_sign": {"agree": 2, "disagree": 0}, "on_each_pair's_order": {"agree": 1, "disagree": 0}, "mean_difference": 0.026, "mean_absolute_difference_as_percent_of_the_mean_size": 2.5, "mean_absolute_difference_in_changes_between_members_as_percent_of_their_mean_size": 2.5}, "PBEsol against r²SCAN+rVV10": {"on_each_member's_sign": {"agree": 2, "disagree": 0}, "on_each_pair's_order": {"agree": 1, "disagree": 0}, "mean_difference": 0.089, "mean_absolute_difference_as_percent_of_the_mean_size": 8.6, "mean_absolute_difference_in_changes_between_members_as_percent_of_their_mean_size": 40.7}, "LDA against r²SCAN+rVV10": {"on_each_member's_sign": {"agree": 2, "disagree": 0}, "on_each_pair's_order": {"agree": 0, "disagree": 1}, "mean_difference": 0.0155, "mean_absolute_difference_as_percent_of_the_mean_size": 9.4, "mean_absolute_difference_in_changes_between_members_as_percent_of_their_mean_size": 120.4}, "one-shot HSE06 against r²SCAN+rVV10": {"on_each_member's_sign": {"agree": 2, "disagree": 0}, "on_each_pair's_order": {"agree": 0, "disagree": 0, "too_close_to_tell": 1}, "mean_difference": -0.0785, "mean_absolute_difference_as_percent_of_the_mean_size": 7.6, "mean_absolute_difference_in_changes_between_members_as_percent_of_their_mean_size": 85.8}}}, {"quantity": "the segregation energy from the middle to the second layer, in eV for each atom of the first-named dopant", "methods_and_checks": ["Single points, in VASP unless another code is named, on r²SCAN+rVV10 structures that the learned potential PET-MAD searched, at 0 K with static nuclei. One-shot HSE06 is HSE06's energy and levels on r²SCAN+rVV10's orbitals, without self-consistency. Each member is in the lowest form that was found to keep its phase and its dopants' depth, and their sites in those needn't be alike. r²SCAN+rVV10's segregation energies, against 4 estimated from annealed surfaces (Y in ZrO2 and Al2O3, Ca in MgO and Mg in Al2O3): 143% off on average (our mark is 50%), and 3 are too large in size; 4 of 4 have the right sign. This missed our marks. Their trends across dopants, and the solution energies, are unchecked. A search with twice the effort, from another seed, found a lower form, by over 0.05 eV a cell, in 3 of 35 of the dopants' depths that keep their phase. The largest gain was 1.05 eV a cell, or 70% of their mean solution energy."], "members": [{"member": "HfO2", "r²SCAN+rVV10": -0.181, "r²SCAN": -0.199, "PBEsol": -0.157, "LDA": -0.255, "one-shot HSE06": -0.298}, {"member": "ZrO2", "note": "Its record lists doubts.", "r²SCAN+rVV10": -0.294, "r²SCAN": -0.262, "PBEsol": -0.3, "LDA": -0.414, "one-shot HSE06": -0.296}], "agreement": {"margin": 0.03, "all methods": {"on_each_member's_sign": {"agree": 2, "disagree": 0}, "on_each_pair's_order": {"agree": 0, "disagree": 0, "too_close_to_tell": 1}}, "r²SCAN against r²SCAN+rVV10": {"on_each_member's_sign": {"agree": 2, "disagree": 0}, "on_each_pair's_order": {"agree": 1, "disagree": 0}, "mean_difference": 0.007, "mean_absolute_difference_as_percent_of_the_mean_size": 10.5, "mean_absolute_difference_in_changes_between_members_as_percent_of_their_mean_size": 44.2}, "PBEsol against r²SCAN+rVV10": {"on_each_member's_sign": {"agree": 2, "disagree": 0}, "on_each_pair's_order": {"agree": 1, "disagree": 0}, "mean_difference": 0.009, "mean_absolute_difference_as_percent_of_the_mean_size": 6.3, "mean_absolute_difference_in_changes_between_members_as_percent_of_their_mean_size": 26.5}, "LDA against r²SCAN+rVV10": {"on_each_member's_sign": {"agree": 2, "disagree": 0}, "on_each_pair's_order": {"agree": 1, "disagree": 0}, "mean_difference": -0.097, "mean_absolute_difference_as_percent_of_the_mean_size": 40.8, "mean_absolute_difference_in_changes_between_members_as_percent_of_their_mean_size": 40.7}, "one-shot HSE06 against r²SCAN+rVV10": {"on_each_member's_sign": {"agree": 2, "disagree": 0}, "on_each_pair's_order": {"agree": 0, "disagree": 0, "too_close_to_tell": 1}, "mean_difference": -0.0595, "mean_absolute_difference_as_percent_of_the_mean_size": 25.1, "mean_absolute_difference_in_changes_between_members_as_percent_of_their_mean_size": 101.8}}}, {"quantity": "the segregation energy from the second to the top layer, in eV for each atom of the first-named dopant", "methods_and_checks": ["Single points, in VASP unless another code is named, on r²SCAN+rVV10 structures that the learned potential PET-MAD searched, at 0 K with static nuclei. One-shot HSE06 is HSE06's energy and levels on r²SCAN+rVV10's orbitals, without self-consistency. Each member is in the lowest form that was found to keep its phase and its dopants' depth, and their sites in those needn't be alike. r²SCAN+rVV10's segregation energies, against 4 estimated from annealed surfaces (Y in ZrO2 and Al2O3, Ca in MgO and Mg in Al2O3): 143% off on average (our mark is 50%), and 3 are too large in size; 4 of 4 have the right sign. This missed our marks. Their trends across dopants, and the solution energies, are unchecked. A search with twice the effort, from another seed, found a lower form, by over 0.05 eV a cell, in 3 of 35 of the dopants' depths that keep their phase. The largest gain was 1.05 eV a cell, or 70% of their mean solution energy."], "members": [{"member": "HfO2", "r²SCAN+rVV10": -0.937, "r²SCAN": -0.891, "PBEsol": -0.84, "LDA": -0.749, "one-shot HSE06": -0.829}, {"member": "ZrO2", "note": "Its record lists doubts.", "r²SCAN+rVV10": -0.662, "r²SCAN": -0.67, "PBEsol": -0.599, "LDA": -0.624, "one-shot HSE06": -0.808}], "agreement": {"margin": 0.03, "all methods": {"on_each_member's_sign": {"agree": 2, "disagree": 0}, "on_each_pair's_order": {"agree": 0, "disagree": 0, "too_close_to_tell": 1}}, "r²SCAN against r²SCAN+rVV10": {"on_each_member's_sign": {"agree": 2, "disagree": 0}, "on_each_pair's_order": {"agree": 1, "disagree": 0}, "mean_difference": 0.019, "mean_absolute_difference_as_percent_of_the_mean_size": 3.4, "mean_absolute_difference_in_changes_between_members_as_percent_of_their_mean_size": 19.6}, "PBEsol against r²SCAN+rVV10": {"on_each_member's_sign": {"agree": 2, "disagree": 0}, "on_each_pair's_order": {"agree": 1, "disagree": 0}, "mean_difference": 0.08, "mean_absolute_difference_as_percent_of_the_mean_size": 10.0, "mean_absolute_difference_in_changes_between_members_as_percent_of_their_mean_size": 12.4}, "LDA against r²SCAN+rVV10": {"on_each_member's_sign": {"agree": 2, "disagree": 0}, "on_each_pair's_order": {"agree": 1, "disagree": 0}, "mean_difference": 0.113, "mean_absolute_difference_as_percent_of_the_mean_size": 14.1, "mean_absolute_difference_in_changes_between_members_as_percent_of_their_mean_size": 54.5}, "one-shot HSE06 against r²SCAN+rVV10": {"on_each_member's_sign": {"agree": 2, "disagree": 0}, "on_each_pair's_order": {"agree": 0, "disagree": 0, "too_close_to_tell": 1}, "mean_difference": -0.019, "mean_absolute_difference_as_percent_of_the_mean_size": 15.9, "mean_absolute_difference_in_changes_between_members_as_percent_of_their_mean_size": 92.4}}}, {"quantity": "the solution energy in the middle, against the dopants' and the host's own compounds and free H2O at 0 K, in eV for each atom of the first-named dopant", "methods_and_checks": ["Single points, in VASP unless another code is named, on r²SCAN+rVV10 structures that the learned potential PET-MAD searched, at 0 K with static nuclei. One-shot HSE06 is HSE06's energy and levels on r²SCAN+rVV10's orbitals, without self-consistency. Each member is in the lowest form that was found to keep its phase and its dopants' depth, and their sites in those needn't be alike. r²SCAN+rVV10's segregation energies, against 4 estimated from annealed surfaces (Y in ZrO2 and Al2O3, Ca in MgO and Mg in Al2O3): 143% off on average (our mark is 50%), and 3 are too large in size; 4 of 4 have the right sign. This missed our marks. Their trends across dopants, and the solution energies, are unchecked. A search with twice the effort, from another seed, found a lower form, by over 0.05 eV a cell, in 3 of 35 of the dopants' depths that keep their phase. The largest gain was 1.05 eV a cell, or 70% of their mean solution energy."], "members": [{"member": "HfO2", "r²SCAN+rVV10": 1.034, "r²SCAN": 1.038, "PBEsol": 0.998, "LDA": 0.982, "one-shot HSE06": 1.151}, {"member": "ZrO2", "note": "Its record lists doubts.", "r²SCAN+rVV10": 0.995, "r²SCAN": 1.003, "PBEsol": 1.01, "LDA": 1.007, "one-shot HSE06": 1.163}], "agreement": {"margin": 0.03, "all methods": {"on_each_member's_sign": {"agree": 2, "disagree": 0}, "on_each_pair's_order": {"agree": 0, "disagree": 0, "too_close_to_tell": 1}}, "r²SCAN against r²SCAN+rVV10": {"on_each_member's_sign": {"agree": 2, "disagree": 0}, "on_each_pair's_order": {"agree": 1, "disagree": 0}, "mean_difference": 0.006, "mean_absolute_difference_as_percent_of_the_mean_size": 0.6, "mean_absolute_difference_in_changes_between_members_as_percent_of_their_mean_size": 10.3}, "PBEsol against r²SCAN+rVV10": {"on_each_member's_sign": {"agree": 2, "disagree": 0}, "on_each_pair's_order": {"agree": 0, "disagree": 0, "too_close_to_tell": 1}, "mean_difference": -0.0105, "mean_absolute_difference_as_percent_of_the_mean_size": 2.5, "mean_absolute_difference_in_changes_between_members_as_percent_of_their_mean_size": 130.8}, "LDA against r²SCAN+rVV10": {"on_each_member's_sign": {"agree": 2, "disagree": 0}, "on_each_pair's_order": {"agree": 0, "disagree": 0, "too_close_to_tell": 1}, "mean_difference": -0.02, "mean_absolute_difference_as_percent_of_the_mean_size": 3.2, "mean_absolute_difference_in_changes_between_members_as_percent_of_their_mean_size": 164.1}, "one-shot HSE06 against r²SCAN+rVV10": {"on_each_member's_sign": {"agree": 2, "disagree": 0}, "on_each_pair's_order": {"agree": 0, "disagree": 0, "too_close_to_tell": 1}, "mean_difference": 0.143, "mean_absolute_difference_as_percent_of_the_mean_size": 14.0, "mean_absolute_difference_in_changes_between_members_as_percent_of_their_mean_size": 130.8}}}, {"quantity": "the solution energy in the top layer, against the dopants' and the host's own compounds and free H2O at 0 K, in eV for each atom of the first-named dopant", "methods_and_checks": ["Single points, in VASP unless another code is named, on r²SCAN+rVV10 structures that the learned potential PET-MAD searched, at 0 K with static nuclei. One-shot HSE06 is HSE06's energy and levels on r²SCAN+rVV10's orbitals, without self-consistency. Each member is in the lowest form that was found to keep its phase and its dopants' depth, and their sites in those needn't be alike. r²SCAN+rVV10's segregation energies, against 4 estimated from annealed surfaces (Y in ZrO2 and Al2O3, Ca in MgO and Mg in Al2O3): 143% off on average (our mark is 50%), and 3 are too large in size; 4 of 4 have the right sign. This missed our marks. Their trends across dopants, and the solution energies, are unchecked. A search with twice the effort, from another seed, found a lower form, by over 0.05 eV a cell, in 3 of 35 of the dopants' depths that keep their phase. The largest gain was 1.05 eV a cell, or 70% of their mean solution energy."], "members": [{"member": "HfO2", "r²SCAN+rVV10": -0.083, "r²SCAN": -0.052, "PBEsol": 0.002, "LDA": -0.023, "one-shot HSE06": 0.023}, {"member": "ZrO2", "note": "Its record lists doubts.", "r²SCAN+rVV10": 0.038, "r²SCAN": 0.071, "PBEsol": 0.11, "LDA": -0.03, "one-shot HSE06": 0.059}], "agreement": {"margin": 0.03, "all methods": {"on_each_member's_sign": {"agree": 0, "disagree": 0, "too_close_to_tell": 2}, "on_each_pair's_order": {"agree": 0, "disagree": 0, "too_close_to_tell": 1}}, "r²SCAN against r²SCAN+rVV10": {"on_each_member's_sign": {"agree": 2, "disagree": 0}, "on_each_pair's_order": {"agree": 1, "disagree": 0}, "mean_difference": 0.032, "mean_absolute_difference_as_percent_of_the_mean_size": 52.9, "mean_absolute_difference_in_changes_between_members_as_percent_of_their_mean_size": 1.7}, "PBEsol against r²SCAN+rVV10": {"on_each_member's_sign": {"agree": 1, "disagree": 0, "too_close_to_tell": 1}, "on_each_pair's_order": {"agree": 1, "disagree": 0}, "mean_difference": 0.0785, "mean_absolute_difference_as_percent_of_the_mean_size": 129.8, "mean_absolute_difference_in_changes_between_members_as_percent_of_their_mean_size": 10.7}, "LDA against r²SCAN+rVV10": {"on_each_member's_sign": {"agree": 0, "disagree": 0, "too_close_to_tell": 2}, "on_each_pair's_order": {"agree": 0, "disagree": 0, "too_close_to_tell": 1}, "mean_difference": -0.004, "mean_absolute_difference_as_percent_of_the_mean_size": 105.8, "mean_absolute_difference_in_changes_between_members_as_percent_of_their_mean_size": 105.8}, "one-shot HSE06 against r²SCAN+rVV10": {"on_each_member's_sign": {"agree": 1, "disagree": 0, "too_close_to_tell": 1}, "on_each_pair's_order": {"agree": 1, "disagree": 0}, "mean_difference": 0.0635, "mean_absolute_difference_as_percent_of_the_mean_size": 105.0, "mean_absolute_difference_in_changes_between_members_as_percent_of_their_mean_size": 70.2}}}, {"quantity": "the change in the top's vacuum level over the bottom's, with the dopants in the top layer, in eV", "methods_and_checks": ["Single points, in VASP unless another code is named, on r²SCAN+rVV10 structures that the learned potential PET-MAD searched, at 0 K with static nuclei. One-shot HSE06 is HSE06's energy and levels on r²SCAN+rVV10's orbitals, without self-consistency. Each member is in the lowest form that was found to keep its phase and its dopants' depth, and their sites in those needn't be alike. It hasn't been checked against measurements. A search with twice the effort, from another seed, found a lower form, by over 0.05 eV a cell, in 3 of 35 of the dopants' depths that keep their phase. The largest gain was 1.05 eV a cell, or 70% of their mean solution energy. A doped film often has several nearly tied forms, and which is lowest can change the vacuum's step by 1 eV, or as much as its whole size."], "members": [{"member": "HfO2", "r²SCAN+rVV10": -0.53, "r²SCAN": -0.53, "PBEsol": -0.53, "LDA": -0.56}, {"member": "ZrO2", "note": "Its record lists doubts.", "r²SCAN+rVV10": -0.4, "r²SCAN": -0.4, "PBEsol": -0.4, "LDA": -0.42}], "agreement": {"margin": 0.05, "all methods": {"on_each_member's_sign": {"agree": 2, "disagree": 0}, "on_each_pair's_order": {"agree": 1, "disagree": 0}}, "r²SCAN against r²SCAN+rVV10": {"on_each_member's_sign": {"agree": 2, "disagree": 0}, "on_each_pair's_order": {"agree": 1, "disagree": 0}, "mean_difference": 0.0, "mean_absolute_difference_as_percent_of_the_mean_size": 0.0, "mean_absolute_difference_in_changes_between_members_as_percent_of_their_mean_size": 0.0}, "PBEsol against r²SCAN+rVV10": {"on_each_member's_sign": {"agree": 2, "disagree": 0}, "on_each_pair's_order": {"agree": 1, "disagree": 0}, "mean_difference": 0.0, "mean_absolute_difference_as_percent_of_the_mean_size": 0.0, "mean_absolute_difference_in_changes_between_members_as_percent_of_their_mean_size": 0.0}, "LDA against r²SCAN+rVV10": {"on_each_member's_sign": {"agree": 2, "disagree": 0}, "on_each_pair's_order": {"agree": 1, "disagree": 0}, "mean_difference": -0.025, "mean_absolute_difference_as_percent_of_the_mean_size": 5.4, "mean_absolute_difference_in_changes_between_members_as_percent_of_their_mean_size": 7.7}}}]}